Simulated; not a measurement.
{"what": "Modifying a surface, as before an etch: added F, on bare Rh(111)", "coverage": "12 F atoms in the cell, which is 16.1 per nm², or 1 for each (1×1) cell of the unreconstructed face", "series": "The coverage changes, through 1, 3, 4, 6, 9, 12 and 18 in the cell.", "method": "Plane-wave PAW DFT in our DFT code, with a smooth cutoff centred on 570 eV, a shifted 4×4 mesh, a dipole correction, and Gaussian smearing of 0.2 eV, extrapolated to zero. Slabs and gases were relaxed in r²SCAN+rVV10. RPBE and rev-vdW-DF2 are single points on the r²SCAN+rVV10 structures and lattice, and of those only rev-vdW-DF2 has dispersion. The cell keeps the untreated lattice, so a modified layer can be strained. Energies have no zero-point, thermal or spin–orbit terms, and none is a barrier. Each slab's energy had a search for lower electronic states, spin-polarised ones included. Each gas is the lowest of a few shapes, in each functional's own lowest spin, which needn't be the measured ground state.", "starting_surface": "Rh₆₀, over 74.6 Å². The slab was cut from the bulk crystal, with 5 atomic layers. The lowest 2 are held at the bulk's places.", "search": "Basin hopping with short anneals, on the learned potentials PET-MAD-XS and PET-MAD-S (1.6), which have no spin, tried 24,301 structures, with the added atoms on the surface, in its bonds and beneath it. From the lowest, 200 more were tried on another learned potential. The lowest structures on like materials, at a lower coverage (repeated at other sites) and with other added elements were also tried here, first on a learned potential. The surface's own atoms could move, but none was added or lost. A structure didn't count if a molecule had come off, if two like added atoms had bonded, if one lay among the held atoms, or if it stood over 6 Å above the starting top. DFT calculated 12 of them and relaxed 3, with PET-MAD-S choosing the optimiser's steps. 8 others went uncalculated, for want of time. The lowest in this cell needn't be the real surface's form, nor one that it can reach.", "known_errors": "This kind's check against measurements passed for structures, and missed for energies and levels. In r²SCAN+rVV10, 25 bond lengths of adatoms on metals, Si and Ge were off by a mean 1.3% (0.03 Å), and the commonest site was right in all 30 layers, though for I on Ni(100) the lowest structure was a rebuilt one, and not the measured overlayer. It overbound H, O, Cl and I on metals by a mean 12% of the bond to the free atom (0.41 eV in 14 cases, against a mark of 8%), and by 28% in the four with a halogen. On those 14, rev-vdW-DF2 erred by 12% and RPBE by 5%. They take the lowest calculated coverage, which can be below the measured one. In r²SCAN+rVV10, eight changes of a work function, ionisation energy or electron affinity were off by a mean 38% (0.51 eV, against a mark of 25%), and 11 of 12 measured signs were right. The largest error was 87% (2.6 eV), for O on diamond, where the search found a rebuilt layer that the real surface needn't have. Against nine measured enthalpies of reactions among main-group gases, the bare electronic energies were off by a mean 2% (0.16 eV) in r²SCAN+rVV10, 8% in RPBE, 5% in rev-vdW-DF2 and 2% in HSE06. Against four of tungsten's fluorides, which also lack spin–orbit coupling, r²SCAN+rVV10 overbound by a mean 7% (0.9 eV). Removal energies haven't been checked against measurements, and aren't etch rates. They can jump by several eV between coverages, with how well the hole heals. Of about 1,600 whose remaining atoms another calculation also reached, a fifth were over 10% lower with the rest in its lowest known form. RPBE's removal energies can be far below the others'. In one test each on Si, TiN and HfO₂, relaxing the slabs in RPBE at its own volume raised them by 1, 5 and 19% (up to 0.65 eV), which closed under a fifth of that difference. A second search, twice as hard and from another seed, ended over 0.05 eV a cell above or below the first in 3 of 78 plain overlayers, and in 33 of 76 rebuilt layers. Those 33 differed by a median 3% of the mean reaction energy (0.04 eV), and four by over 10%. On the same structures and one k-point, VASP differed from our DFT code by a mean 0.7% in both 173 reaction energies (0.01 eV) and 100 removal energies (0.03 eV). Lower structures can still have been missed. A rebuilt layer's shift of levels depends on the structure that its search ended in, which all the methods share. In 76 such layers a second search moved it by a mean 22% (0.24 eV) in r²SCAN+rVV10, and by up to 2 eV, with a change of sign. It moved 78 plain overlayers' shifts by a mean 4%, and seven of those by 0.05 to 0.5 eV.", "doubts": ["Some of these results are doubtful; see the notes after them."], "lowest_structure_in_r²SCAN+rVV10": "Back bonds broken in the cell: 15. Added atoms that lie beneath a neighbour: 2. Atoms other than H, N, O, S and halogens that lie over 1.2 Å from the starting places that they best match: 2 Rh (up to 3.8 Å; 2 lifted by over 1.5 Å, and at most 2.3).", "reaction_energies_eV (negative is downhill)": [{"reaction": "1/2 F₂(g) → F(surface)", "mean_from_the_starting_surface": {"r²SCAN+rVV10": -2.46, "RPBE": -1.84, "rev-vdW-DF2": -2.18}, "methods_on_its_sign": "they agree", "mean_from_9_to_12_in_the_cell": {"r²SCAN+rVV10": -2.07, "RPBE": -1.51, "rev-vdW-DF2": -1.79}}, {"reaction": "F(g) → F(surface)", "mean_from_the_starting_surface": {"r²SCAN+rVV10": -3.32, "RPBE": -2.82, "rev-vdW-DF2": -3.36}, "methods_on_its_sign": "they agree"}, {"reaction": "HF(g) → F(surface) + 1/2 H₂(g)", "mean_from_the_starting_surface": {"r²SCAN+rVV10": 0.35, "RPBE": 0.86, "rev-vdW-DF2": 0.53}, "methods_on_its_sign": "they agree"}], "taking_off_an_atom": {"about": "The energy to take one atom of the surface into the gas, alone or with ligands from within 5 Å. PET-MAD-S ranked up to 12 unlike atoms that have enough within that reach, mostly with only their own and the nearest others, and DFT relaxed what the easiest of those left behind. That had no further search, so each value is an upper bound on its reaction's energy in this cell. A lone atom was taken from a modified site. Bonds and moves are net changes, since a like atom can drop into the hole. Only these products were tried.", "from_this_surface": [{"leaves_as": "RhF(g)", "its_unpaired_electrons_in_r²SCAN+rVV10": 2, "energy_eV": {"r²SCAN+rVV10": 5.15, "RPBE": 3.18, "rev-vdW-DF2": 5.01}, "methods_on_the_sign": "they agree", "bonds_cut": {"Rh–Rh": 7, "Rh–F": 2}, "its_ligands": "It had 1 of its 1 ligand already.", "atoms_tried": 12, "largest_move_of_the_rest_Å": 0.5, "doubts": ["Some of these results are doubtful; see the notes after them."], "notes_on_the_results": {"doubts": ["It's magnetic in r²SCAN+rVV10 (5.6 μB over all atoms) but hardly or not at all in RPBE, so that may be r²SCAN's known excess of magnetism."]}}, {"leaves_as": "RhF₃(g)", "its_unpaired_electrons_in_r²SCAN+rVV10": 2, "energy_eV": {"r²SCAN+rVV10": 4.04, "RPBE": 1.56, "rev-vdW-DF2": 3.47}, "methods_on_the_sign": "they agree", "bonds_cut": {"Rh–Rh": 7, "Rh–F": 4}, "net_bonds_gained_by_the_rest": {"Rh–Rh": 1, "Rh–F": -1}, "its_ligands": "It had 1 of its 3 ligands, and took 2 from other atoms.", "atoms_tried": 12, "largest_move_of_the_rest_Å": 2.32, "doubts": ["Some of these results are doubtful; see the notes after them."], "with_the_rest_in_its_lowest_known_form": {"about": "Another calculation reached a lower structure of the remaining atoms, by taking Rh off the surface with added F (9 in the cell). Getting there from this one may take several hops, which weren't calculated.", "energy_eV": {"r²SCAN+rVV10": 2.86, "RPBE": 0.74, "rev-vdW-DF2": 2.36}, "doubts": ["Some of these results are doubtful; see the notes after them."], "notes_on_the_results": {"doubts": ["It's magnetic in r²SCAN+rVV10 (5.6 μB over all atoms) but hardly or not at all in RPBE, so that may be r²SCAN's known excess of magnetism."]}}, "notes_on_the_results": {"doubts": ["It's magnetic in r²SCAN+rVV10 (6.4 μB over all atoms) but hardly or not at all in RPBE, so that may be r²SCAN's known excess of magnetism."]}}], "from_the_starting_surface": [{"leaves_as": "Rh(g)", "its_unpaired_electrons_in_r²SCAN+rVV10": 3, "energy_eV": {"r²SCAN+rVV10": 7.18, "RPBE": 6.11, "rev-vdW-DF2": 7.41}, "methods_on_the_sign": "they agree", "bonds_cut": {"Rh–Rh": 9}, "atoms_tried": 1, "largest_move_of_the_rest_Å": 0.04, "doubts": ["Some of these results are doubtful; see the notes after them."], "notes_on_the_results": {"doubts": ["It's magnetic in r²SCAN+rVV10 (10.7 μB over all atoms) but hardly or not at all in RPBE, so that may be r²SCAN's known excess of magnetism.", "In r²SCAN+rVV10 the program warned of: unconfirmed state.", "In RPBE the program warned of: unconfirmed state.", "In rev-vdW-DF2 the program warned of: unconfirmed state."]}}]}, "the_modified_layer": {"about": "All in r²SCAN+rVV10, as means over each group. For the surface's own atoms, two numbers are the values before and after the modification. Bonds are judged by distance. A back bond joins two of the starting surface's atoms, other than H and terminal groups, and counts as broken once it's 25% longer or another atom has gone into it. ICOHP (more negative for a stronger covalent bond, and not a bond energy) and the bond order ICOBI come from our DFT code's own, still provisional projection, and compare only between bonds of the same elements. Bader's charges are left out where their basins are in doubt. Löwdin's depend on the projection, and show only trends.", "added_atoms": [{"atoms": "9 F, bonded to 2 Rh", "height_over_those_Å": 1.06, "Bader_charge_e": -0.57, "Löwdin_charge_e": -0.47, "F–Rh": {"length_Å": 2.037, "range_Å": [1.95, 2.12], "ICOHP_eV": -2.36, "ICOBI": 0.29}}, {"atoms": "1 F, bonded to 1 Rh", "height_over_those_Å": 1.67, "Bader_charge_e": -0.52, "Löwdin_charge_e": -0.45, "F–Rh": {"length_Å": 1.863, "ICOHP_eV": -4.2, "ICOBI": 0.63}}, {"atoms": "1 F, bonded to 2 Rh, with at least one of those over 0.6 Å above it", "height_over_those_Å": -0.69, "Bader_charge_e": -0.67, "Löwdin_charge_e": -0.54, "F–Rh": {"length_Å": 2.081, "range_Å": [2.04, 2.12], "ICOHP_eV": -1.96, "ICOBI": 0.21}}, {"atoms": "1 F, bonded to 3 Rh, with at least one of those over 0.6 Å above it", "height_over_those_Å": 0.7, "Bader_charge_e": -0.61, "Löwdin_charge_e": -0.47, "F–Rh": {"length_Å": 2.085, "range_Å": [1.97, 2.19], "ICOHP_eV": -1.92, "ICOBI": 0.2}}], "lowest_and_highest_added_atom_over_the_starting_top_Å": [0.34, 3.79], "mean_distance_to_the_nearest_like_added_atom_Å": {"F": 2.59}, "the_surface's_atoms": [{"atoms": "6 Rh, bonded to 1 F of the added atoms", "rise_Å": -0.03, "Bader_charge_e": [-0.05, 0.31], "change_of_Löwdin_charge_e": 0.29, "size_of_the_Hirshfeld_moment_μB": [0.26, 0], "back_bonds_an_atom": {"before": 9.0, "kept": 8.3, "broken": 0.7}, "kept_back_bonds": {"to": "Rh", "length_Å": [2.667, 2.657], "ICOHP_eV": [-1.27, -1.26], "ICOBI": [0.254, 0.257]}}, {"atoms": "4 Rh, bonded to 2 F of the added atoms", "rise_Å": -0.01, "Bader_charge_e": [-0.05, 0.46], "change_of_Löwdin_charge_e": 0.43, "size_of_the_Hirshfeld_moment_μB": [0.26, 0], "back_bonds_an_atom": {"before": 9.0, "kept": 8.0, "broken": 1.0}, "kept_back_bonds": {"to": "Rh", "length_Å": [2.667, 2.666], "ICOHP_eV": [-1.27, -1.2], "ICOBI": [0.254, 0.247]}}, {"atoms": "1 lifted Rh, bonded to 4 F of the added atoms", "rise_Å": 2.28, "Bader_charge_e": [-0.05, 1.2], "change_of_Löwdin_charge_e": 0.95, "size_of_the_Hirshfeld_moment_μB": [0.26, 0.01], "back_bonds_an_atom": {"before": 9.0, "kept": 2.0, "broken": 7.0}, "kept_back_bonds": {"to": "Rh", "length_Å": [2.678, 2.822], "ICOHP_eV": [-1.31, -0.94], "ICOBI": [0.262, 0.271]}}, {"atoms": "1 lifted Rh, bonded to 6 F of the added atoms", "rise_Å": 2.12, "Bader_charge_e": [-0.05, 1.74], "change_of_Löwdin_charge_e": 1.39, "size_of_the_Hirshfeld_moment_μB": [0.26, 0.01], "back_bonds_an_atom": {"before": 9.0, "kept": 0.0, "broken": 9.0}}], "broken_back_bonds_in_the_cell": 15, "the_cell's_net_and_summed_absolute_moments_μB": {"before": [8.81, 10.3], "after": [3.35, 5.0], "note": "4.2 of that last sum lies on the held atoms at the slab's back, and not in the modified layer."}}, "levels_eV": {"work_function_before_and_after": {"r²SCAN+rVV10": [5.24, 7.52], "RPBE": [4.99, 7.02], "rev-vdW-DF2": [5.44, 7.39]}, "its_change": {"r²SCAN+rVV10": 2.28, "RPBE": 2.03, "rev-vdW-DF2": 1.95}}, "other_structures": {"others_that_r²SCAN+rVV10_relaxed_to_within_0.01_to_0.2_eV_a_cell": 1, "some_with_other_sites_or_bonds (which needn't be the next lowest)": [{"r²SCAN+rVV10_energy_above_this_one_eV_a_cell": 2.15, "added_atoms": "12 F bonded to 2 Rh. Broken bonds of the surface's own: 0."}]}, "structure": {"about": "Relaxed in r²SCAN+rVV10, in Cartesian Å, and without its 36 deepest atoms.", "cell": [[9.279, 0.0, 0.0], [-4.639, 8.036, 0.0], [0.0, 0.0, 28.0]], "added": ["F -3.70 7.97 14.49", "F -1.12 7.85 13.61", "F -0.89 4.63 12.78", "F 1.31 7.95 12.73", "F 1.73 2.06 12.68", "F 1.55 5.14 12.66", "F -2.91 6.16 12.61", "F 7.38 2.11 12.34", "F 4.00 5.31 12.29", "F 9.20 0.09 12.09", "F 4.51 2.47 11.82", "F 2.72 0.33 11.04"], "others": ["Rh 0.10 6.40 12.98", "Rh 1.75 0.07 12.82", "Rh -0.77 4.10 10.73", "Rh 6.22 2.63 10.72", "Rh 3.83 4.00 10.68", "Rh 1.55 2.65 10.68", "Rh 1.55 8.00 10.68", "Rh 3.87 6.60 10.67", "Rh -0.80 1.44 10.67", "Rh -3.04 5.41 10.66", "Rh -0.70 6.67 10.64", "Rh 1.54 5.33 10.63", "Rh 3.11 2.66 8.59", "Rh 0.78 1.32 8.59", "Rh 3.13 8.01 8.59", "Rh 5.44 3.98 8.58", "Rh 5.41 1.33 8.57", "Rh -1.53 2.67 8.56", "Rh 0.78 3.99 8.55", "Rh -3.84 6.71 8.55", "Rh 3.12 5.34 8.53", "Rh -1.56 5.36 8.52", "Rh 0.80 6.70 8.51", "Rh 3.10 0.01 8.51"]}, "notes_on_the_results": {"doubts": ["It's magnetic in r²SCAN+rVV10 (5.0 μB over all atoms) but hardly or not at all in RPBE, so that may be r²SCAN's known excess of magnetism.", "Of the starting surface: It's magnetic in r²SCAN+rVV10 (10.3 μB over all atoms) but hardly or not at all in RPBE, so that may be r²SCAN's known excess of magnetism."]}, "run_times": ["r²SCAN+rVV10 relaxation of the starting surface in our DFT code, with other functionals' single points (60 atoms): 2,460 s on 16 vCPUs (AMD EPYC).", "r²SCAN+rVV10 relaxations of a gas in our DFT code, with other functionals' single points, 7 runs (1 to 4 atoms): 29 to 2,382 s each on 8 vCPUs (AMD EPYC).", "relaxations with the treatment undone, on the learned potential PET-MAD-S (1.6): 22 s on 32 vCPUs (AMD EPYC).", "r²SCAN+rVV10 relaxations of the surfaces that products leave behind, in our DFT code, with other functionals' single points, 3 runs (59 to 70 atoms): 1,596 to 4,986 s each on 32 vCPUs (AMD EPYC, AMD EPYC 9755).", "basin hopping on the learned potentials PET-MAD-XS and PET-MAD-S (1.6), 2 runs (72 atoms): 1,392 to 1,534 s each on 16 vCPUs (AMD EPYC, Intel Xeon).", "random changes to structures, with no calculation: 8 s on 4 vCPUs (AMD EPYC).", "relaxations with a learned potential, and not DFT, 4 runs (72 atoms): 1 to 30 s each on one shared H100.", "r²SCAN+rVV10 relaxations of a coverage's candidates in our DFT code, with other functionals' single points (72 atoms): 18,446 s on 32 vCPUs (Intel Xeon)."]}